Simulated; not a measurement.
{"formula": "Zr2Br3Cl3", "space_group": "P-62m", "property": "lattice thermal conductivity", "of": {"temperature_K": 600}, "method": {"name": "the phonons' Boltzmann equation with three-phonon, four-phonon and isotope scattering, and wave-like tunnelling between branches, on forces from r²SCAN+rVV10", "program": "The DFT code, phono3py 4.13 and FourPhonon 1.3, with our own scripts for the force constants", "known_error": "In our tests near 300 K, some in PBEsol, crystals that were too anharmonic for this method or had imaginary modes came out at 0.3 to 4 times the measured value."}, "notes": ["Br and Cl are ordered here on sites with like surroundings, over which a real sample may mix them at random. The conductivity is the ordered model's. Scattering by disorder is left out, so the disordered alloy's may be several times lower, above all where it mixes unlike masses.", "Wavevectors q are in the reciprocal axes of the conventional cell."], "caution": "Some of these results are doubtful; see the notes after them.", "values": {"conductivity_W_per_m_K": null}, "structure": {"cell": {"a": 6.585, "c": 6.156}, "sites": [["Zr", "2e", 0, 0, 0.2638], ["Br", "3f", 0.3295, 0, 0], ["Cl", "3g", 0.6851, 0, 0.5]], "relaxed_in": "r²SCAN+rVV10", "starting_structure": "a calculated one from the Open Quantum Materials Database"}, "ground_state": {"method": "r²SCAN+rVV10", "program": "dft", "energy_above_hull_meV_per_atom": 11, "magnetic_order": "none"}, "notes_on_the_results": {"notes": ["The conductivity isn't settled, since in displacements as large as thermal motion's at 600 K the cubic forces are 32.3% of the harmonic ones, and we trust force constants of the lattice at rest only up to 30%. The fitted force constants give no imaginary phonon.", "Its phonons' widths are on average 8.4% of their frequencies, where we trust this perturbation theory only up to 8%. Without four-phonon scattering, whose calculated rates are unsure once they are so high, the mean width would be 3.7%. The solution itself came to 0.95 W/(m K), as a mean over directions. That and the figures below may be far off, and count as no values. In our tests, crystals that were too anharmonic mostly came out at 0.4 to 0.9 times their measured conductivities, but CuI at 4 times. The force constants were fitted to the forces in 108 randomly displaced supercells, with Born charges found by perturbation theory with r²SCAN.", "By direction, the solution came to 0.28 W/(m K) in the plane of a and b, and 2.29 along c. The lowest isn't settled, since much of it is tunnelling between modes, which this method overestimates across weakly bound layers or chains.", "The heat capacity is 1.41 MJ/(m³ K). In displacements as large as classical thermal motion's, the cubic forces are 32% of the harmonic ones. The strongest bonds set that figure, which says little of a loosely held atom. Over all the modes, most of which carry little heat, the phonons' widths are on average 8.4% of their frequencies, and would be 3.7% without four-phonon scattering. Four-phonon collisions make 43% of the scattering of those that carry the heat.", "Half of the heat is carried by phonons below 46 cm⁻¹, and nine tenths below 155, in a spectrum that reaches 331 and whose widest gap runs from 259 to 310. Half is carried by free paths of over 5.4 nm, in modes that hold 2.5% of the heat capacity. Half is carried by phonons that are faster than 2.9 km/s, and half by those that live longer than 2.0 ps. These medians follow whichever modes still carry the heat, so more scattering can raise them.", "By frequency, in steps of 20 cm⁻¹ from zero, the shares of the heat are 9, 38, 16, 10, 8, 2, 4, 3, 3 and 3%, with 3% above 200. By branch, counted from the lowest at each wavevector, the first 6 carry 15, 18, 22, 9, 7 and 2%, and the other 18 together 28%.", "These are the 8 modes with the largest shares of the heat on this mesh of 1,331 wavevectors, each with its number of equivalent wavevectors, its frequency, speed and lifetime, and their joint share: branch 3 at q = (1/11, 0, 1/11), ×12, 24 cm⁻¹, 4.4 km/s, 12 ps, 7.0%; branch 3 at q = (1/11, 1/11, 1/11), ×12, 26 cm⁻¹, 3.6 km/s, 9.1 ps, 3.0%; branch 2 at q = (3/11, 1/11, 1/11), ×24, 29 cm⁻¹, 3.4 km/s, 5.4 ps, 2.7%; branch 2 at q = (2/11, 1/11, 1/11), ×24, 26 cm⁻¹, 3.0 km/s, 4.5 ps, 1.9%; branch 3 at q = (0, 0, 1/11), ×2, 23 cm⁻¹, 4.6 km/s, 13 ps, 1.7%; branch 1 at q = (1/11, 0, 0), ×6, 6 cm⁻¹, 1.1 km/s, 71 ps, 1.6%; branch 2 at q = (3/11, 0, 1/11), ×12, 28 cm⁻¹, 3.3 km/s, 6.3 ps, 1.6%; branch 2 at q = (4/11, 0, 1/11), ×12, 30 cm⁻¹, 3.4 km/s, 5.7 ps, 1.4%. The modes nearest Γ also stand for the longer waves that the mesh misses, so their shares, and those of the lowest frequencies, depend on the mesh. The four-phonon rates are sampled at random, so the lifetime and share of a mode that is scattered mostly that way can be far off.", "It would be 107% higher without four-phonon scattering, 1% higher with one isotope of each element, and 1% lower by relaxation times, which treat every collision as resisting the flow. The rise without four-phonon scattering is more than those collisions' share suggests, partly since it rests on modes with little other scattering, which are sampled coarsely. Tunnelling between modes gives 14% of it, or 0.13 W/(m K), which is left out of the shares of the heat above. Our own correction for the longest sound waves, which phono3py's mesh samples poorly, gives 5% of the conductivity. In grains of 100 nm, whose walls scatter every phonon, it is 0.86 W/(m K), or 91% as much. That includes 0.13 W/(m K) of tunnelling, which was calculated again with the walls' scattering added to the modes' widths. Of the heat in those grains, tunnelling aside, half is carried below 48 cm⁻¹ and nine tenths below 172, and the lowest three branches carry 51%. Tunnelling isn't calculated again for the mean values without four-phonon scattering and with one isotope of each element, but is held at 0.13 W/(m K).", "By the fitted force constants, the lowest optical mode at Γ is 57 cm⁻¹, moving the atoms mostly perpendicular to c, with 53% of its kinetic energy on Br and 47% on Cl; and the lowest mode of the waves that double the cell, at M, is 21 cm⁻¹, moving the atoms mostly along c, with 45% of its kinetic energy on Br, 35% on Zr and 19% on Cl. Under 40 cm⁻¹ the fit can be off by tens of cm⁻¹, and can hide a weak instability. A mode can be low because its atoms are heavy, so these shares needn't show which atom is held most loosely.", "At 600 K its phonons are strongly damped. Heat then also shifts their frequencies, which is left out, and can change the value by a third or more.", "A separate calculation of its harmonic spectrum, by frozen waves, found no imaginary mode at its own wavevectors.", "The remaining notes are on the crystal's structure and ground state.", "In r²SCAN+rVV10, a gap as narrow as this crystal's is often half the real one, or less."]}, "run_times": {"this_property": ["Drawing of randomly displaced supercells: 1 s on 4 vCPUs (AMD EPYC).", "r²SCAN+rVV10 single point, 112 runs: from 7 s (24 atoms, 24 k-points) to 75 s (40 atoms, 24 k-points) on 16 vCPUs, summing to 42 min.", "r²SCAN DFPT permittivity and Born charges with their ground state (8 atoms, 6×6×6 k-mesh, 1,053-point k-mesh for the density and further k-points of its own for the field's response): 3.2 min on 16 vCPUs (Intel Xeon).", "phono3py and FourPhonon, phonon Boltzmann transport with three-phonon scattering and randomly sampled four-phonon processes, after a fit of force constants to given forces (8 atoms, 1,331 three-phonon q-points): 2.2 min on 16 vCPUs (AMD EPYC).", "Together these used 13 vCPU-hours."]}}